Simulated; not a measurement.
{"formula": "ZrGeTe3Se", "space_group": "Cmc2_1", "property": "effective masses", "method": {"name": "r²SCAN+rVV10 without spin–orbit coupling or phonons, as the bare bands' conductivity masses, averaged over each edge's carriers at 300 K", "program": "The DFT code and BoltzTraP2 26.3.1", "known_error": "In our tests against HSE06 with spin–orbit coupling, r²SCAN's mean masses were 8% off for the electrons of 12 semiconductors and 13% off for the holes of nine, which were mostly too light."}, "notes": ["The layers lie in the ac plane.", "A carrier's mass is the harmonic mean over directions.", "The distance to the next band is the least at one k-point, among the states within 0.1 eV of the edge.", "Spin–orbit coupling on its heavy atoms can change the masses markedly.", "Coordinates of k are in the reciprocal axes of the conventional cell.", "The remaining notes are on the crystal's structure and ground state.", "Without spin–orbit coupling, a narrow gap in r²SCAN+rVV10 of a compound of Sb, Te, Hg or Tl can be too wide as well as too narrow."], "structure": {"cell": {"a": 3.949, "b": 16.82, "c": 10.538}, "sites": [["Zr", "4a", 0, 0.1559, 0], ["Ge", "4a", 0, 0.275, 0.1925], ["Te", "4a", 0, 0.1196, 0.7156], ["Te", "4a", 0, 0.3918, 0.7002], ["Te", "4a", 0, 0.4756, 0.4779], ["Se", "4a", 0, 0.2392, 0.4211]], "relaxed_in": "r²SCAN+rVV10", "starting_structure": "a calculated one from the Open Quantum Materials Database"}, "values": {"electron_mass_mₑ": 0.54, "electron_masses_by_direction_mₑ": {"along a": 0.41, "along c": 0.51, "along b": 0.87}, "electron_mass_within_layers_mₑ": 0.46, "electron_density_of_states_mass_mₑ": 0.97, "effective_density_of_conduction_states_at_300_K_per_cm3": 2.4e+19, "conduction_bottom_at": "zone-boundary point k = (0, 0, 0.5)", "distance_to_the_next_conduction_band_eV": 0.0, "hole_mass_mₑ": 0.62, "hole_masses_by_direction_mₑ": {"along c": 0.46, "along b": 0.61, "along a": 0.98}, "hole_mass_within_layers_mₑ": 0.62, "hole_density_of_states_mass_mₑ": 0.63, "effective_density_of_valence_states_at_300_K_per_cm3": 1.3e+19, "valence_top_at": "zone-boundary point k = (0, 1, 0)", "distance_to_the_next_valence_band_eV": 0.25}, "ground_state": {"method": "r²SCAN+rVV10", "program": "dft", "energy_above_hull_meV_per_atom": 6, "magnetic_order": "none"}, "notes_on_the_results": {"notes": ["Two bands meet at the conduction bottom, to within 5 meV."]}, "run_times": {"this_property": ["r²SCAN+rVV10 single point with band energies, 6 runs (12 atoms, 81 k-points): from 20 s (bands at 45 k-points) to 47 s (bands at 320 k-points) on 16 vCPUs (AMD EPYC), summing to 3.3 min.", "BoltzTraP2, band interpolation and Boltzmann transport (12 atoms, 7 bands, 478 irreducible k-points): 21 s on 4 vCPUs (AMD EPYC).", "Together these used 55 vCPU-minutes."]}}